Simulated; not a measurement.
{"formula": "La2Rh2Ge", "space_group": "C2/c", "property": "orbital make-up of the electronic states", "method": {"name": "r²SCAN, with Löwdin's projections of the states", "program": "our DFT code", "known_error": "In our tests on 61 crystals, our DFT code and VASP agreed within 0.05 eV on a centre and 1 point on a share nine times in ten, but another choice of orbitals often changes a share by 10 to 60% of itself, and typically moves a centre by 0.1 eV, or by 0.3 for an early metal's d and 0.7 for a metal's p."}, "notes": ["Our DFT code projects the states on free atoms' orbitals, made orthogonal by Löwdin's method, and our own script averages over energy, so counts and shares are approximate.", "A shell's centre is the mean energy of the middle 80% of its filled states, over all its element's atoms, and its marks are the means around their 10% and 90% points. Its count includes its share of the bonds, so a formally empty shell has one too.", "Energies are from the Fermi level, and states are counted down to −12 eV, or −17 for La 5d, Ge 4s and Ge 4p. A shell may have gaps between its marks, so its centre is a mean and needn't be a level. Weight in a distant band can pull a mark far out, and the centre too.", "Densities of states are of both spins, and are converged to about 5%, except beside narrow peaks and in dips. Those at the Fermi level are averaged over about 0.1 eV, so beside a steep edge they take in its tail.", "The rest of the states lies in shells that aren't named, such as most elements' outer s, or in no orbital, as between the atoms. Most metals' empty p shells aren't projected on, so their neighbours' counts and shares take in part of that weight.", "The d shell of La is wide enough to take in part of the neighbours' states, so its weight in the filled states and at the Fermi level can be too high.", "The f shell of La is empty in the free atom, so its count is mixed in from other states, and its weight in the filled states and at the Fermi level depends much on the projection."], "values": {"filled_shells": {"La 5d": {"electrons_per_atom": 2.1, "centre_eV": -2.45, "lower_mark_eV": -5.6, "upper_mark_eV": -0.4}, "La 4f": {"electrons_per_atom": 0.2, "centre_eV": -1.91, "lower_mark_eV": -3.5, "upper_mark_eV": -0.3}, "Rh 4d": {"electrons_per_atom": 8.3, "centre_eV": -2.49, "lower_mark_eV": -3.9, "upper_mark_eV": -1.2}, "Ge 4s": {"electrons_per_atom": 1.4, "centre_eV": -8.97, "lower_mark_eV": -9.2, "upper_mark_eV": -5.3}, "Ge 4p": {"electrons_per_atom": 2.8, "centre_eV": -2.94, "lower_mark_eV": -4.4, "upper_mark_eV": -0.6}}, "states_at_the_fermi_level_per_eV_per_atom": 0.69, "mean_states_per_eV_per_atom_in_ranges_from_the_fermi_level": {"−1.5 to 0 eV": 0.7, "−0.3 to 0 eV": 0.65, "0 to 0.3 eV": 0.63, "0 to 1.5 eV": 0.8}, "shares_at_the_fermi_level_percent": {"La 5d": 41, "Rh 4d": 27, "Ge 4p": 15, "La 4f": 5, "Ge 4s": 1, "the rest": 11}, "states_at_the_fermi_level_per_eV_per_atom_of_its_element": {"La 5d": 0.7, "La 4f": 0.084, "Rh 4d": 0.46, "Ge 4s": 0.037, "Ge 4p": 0.53}}, "structure": {"cell": {"a": 10.1, "b": 5.599, "c": 7.996, "beta": 104.91}, "sites": [["La", "8f", 0.1476, 0.1541, 0.1483], ["Rh", "8f", 0.1293, 0.3709, 0.5039], ["Ge", "4e", 0, 0.6397, 0.25]], "relaxed_in": "r²SCAN", "starting_structure": "a calculated one from the Alexandria database"}, "ground_state": {"method": "r²SCAN", "program": "our DFT code", "energy_above_hull_meV_per_atom": 40, "magnetic_order": "none"}, "notes_on_the_results": {"notes": ["Within 1.5 eV of the Fermi level the density of states, per eV and atom and averaged over about 0.1 eV, is highest (1.36) at −1.45 eV. Within 1.5 eV of the Fermi level it is lowest (0.28) at −0.40 eV."]}, "run_times": {"this_property": ["Our DFT code, r²SCAN single point with density of states (10 atoms, 320 k-points, 1,764-point k-mesh for the density of states): 53 s on 16 vCPUs (Intel Xeon)."]}}